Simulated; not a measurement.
{"formula": "ScPO4", "space_group": "I4_1/amd", "property": "relaxed structure and ground state", "method": {"name": "r²SCAN+D3", "program": "dft", "in_general": "The crystal is relaxed with density functional theory in a plane-wave PAW code, using r²SCAN+D3, with spin. That is r²SCAN, a meta-GGA functional, with the D3(BJ) correction for dispersion forces. DFT starts from a learned potential's guess (PET-MAD or PET-OMat) where that lies near the starting structure, and from the starting structure too where the guess goes far. A few collinear magnetic orders are tried wherever a moment survives, and the relaxation keeps the starting symmetry unless such an order lowers it. All this is at 0 K, for perfectly ordered crystals, without zero-point energy, spin–orbit coupling or a Hubbard U. D3 adds an attraction between pairs of atoms, whose strength goes by their elements and their numbers of neighbours. It is used with Becke–Johnson damping and without its three-body term. D4 has one, but its pair terms differ too, since they depend on charges and have other fitted numbers. In the binding between layers, chains or molecules, that difference outweighed the triples in about half of 38 crystals that we compared. For some elements the pairs' strength can change abruptly with the number of neighbours, which put steps of up to 75 meV per atom in the energies of their measured crystals as we scaled the cells. Such steps turned up with Cr, Mn, Fe, Co, Ni, Ge, Mo, Tc, Ru, Pd, In, Sn, W, Re, Tl and Pb, though seldom with some of them."}, "values": {"volume_Å3_per_atom": 10.39, "density_g_per_cm3": 3.73, "formation_energy_eV_per_atom": -3.206, "band_gap_eV": 5.25, "least_direct_gap_eV": 5.49, "magnetic_order": "none"}, "structure": {"origin_choice": 2, "cell": {"a": 6.566, "c": 5.785}, "sites": [["Sc", "4a", 0, 0.75, 0.125], ["P", "4b", 0, 0.25, 0.375], ["O", "16h", 0, 0.0693, 0.2065]], "relaxed_in": "r²SCAN+D3", "starting_structure": "a measured one from the Crystallography Open Database", "before_relaxation": {"space_group": "I4_1/amd", "origin_choice": 2, "cell": {"a": 6.589, "c": 5.806}, "sites": [["Sc", "4a", 0, 0.75, 0.125], ["P", "4b", 0, 0.25, 0.375], ["O", "16h", 0, 0.07, 0.2067]]}}, "measured": ["Measured at an unlisted temperature: a = 6.589 Å and c = 5.806 Å (Bernhard et al., American Mineralogist 83, 625, 1998; COD 9001949). The relaxed volume is 1.1% smaller. In the measured cell, the relaxed fractional coordinates put every atom within 0.01 Å of its measured place."], "notes_on_the_results": {"notes": ["Relaxed ScPO₄: space group I4_1/amd, 12 atoms in the primitive cell, 10.39 Å³ per atom, 3.73 g/cm³", "Neighbours: Sc has 8 O (4 at 2.15 and 4 at 2.26 Å) [distorted ScO₈ triangular dodecahedron]. P has 4 O at 1.54 Å. O has 1 P at 1.54 Å and 2 Sc at 2.15 and 2.26 Å. The shortest Sc–Sc distance is 3.59 Å.", "Formation energy: −3.206 eV per atom, from hcp Sc (space group P6_3/mmc, ferromagnetic in r²SCAN+D3, unlike the real metal; the moments lower it by about 40 meV per atom), black P (space group Cmce; measured enthalpies usually start from red P or else from white P, which lies higher) and O₂ molecules.", "Magnetism: no moments survive from a start with parallel spins.", "Band gap (r²SCAN+D3): 5.25 eV, indirect, from Γ to a point near k = (0.57, 0.43, 0.43). The least direct gap is 5.49 eV, at Γ. Here k is in the reciprocal axes of the conventional cell."]}, "run_times": {"this_calculation": ["r²SCAN+D3 single point, 2 runs (12 atoms): 5 s (72 k-points, spin-polarised) and 6 s (7×7×7 k-mesh) on 4 vCPUs (Intel Xeon).", "r²SCAN+D3 relaxation (12 atoms, 72 k-points, 6 steps): 7 s on 4 vCPUs (Intel Xeon).", "r²SCAN+D3 single point with band energies, 3 runs (12 atoms, 72 k-points): from 4 s (bands at 18 k-points) to 6 s (bands at 60 k-points) on 4 vCPUs (Intel Xeon), summing to 15 s.", "s-dftd3, D3 dispersion energies at several volumes (12 atoms): 1 s on 4 vCPUs (AMD EPYC).", "Together these used 2.3 vCPU-minutes."]}}